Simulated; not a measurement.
{"formula": "LaYGa2Al2", "space_group": "P-3m1", "property": "optical response and colour of a metal", "method": {"name": "r²SCAN", "program": "dft", "known_error": "In our tests on 21 metals, its reflectance near 633 nm missed the measured one by 4 percentage points in the median, but by 19 to 28 in copper, TiN and AuAl₂, and in an earlier test by 38 in VN."}, "notes": ["The spectrum is that of independent particles, without local fields or spin–orbit coupling. The free electrons' damping isn't calculated, but taken as 0.1 eV. The transitions between bands are smeared by 0.1 eV, and their lifetimes, which would smooth peaks and dips, are left out.", "A reflectance is a flat surface's at normal incidence, and the colour is that of its mirror reflection in daylight. They and ε are means over polarisations. The film is free-standing and has that mean ε, and the sunlight is AM1.5G. The sphere is far smaller than the wavelength, and a value for a range is a mean over photon energy. The dip is the lowest clear local minimum from 390 to 750 nm, and its place is only rough.", "r²SCAN misplaces the f levels of La, so the transitions from or to them are unreliable.", "The lowest plasmon is taken as the first energy at which ε₁ rises through zero with an ε₂ under 2, or under 5 if that zero is sharp. The strongest peak of energy loss can lie far higher. Over 8 eV ε₁ often grazes zero, so the plasmon can be many eV wide, and another zero could have counted. Its energy hasn't been tested against measurement."], "values": {"unscreened_plasma_energy_of_free_electrons_eV": 4.02, "least_unscreened_plasma_energy_over_polarisations_eV": 3.5, "polarisation_of_plasmon_and_onset": "across c", "lowest_plasmon_eV": 13.29, "interband_onset_eV": null, "reflectance_percent": {"450 nm": 49, "550 nm": 46, "633 nm": 39, "650 nm": 40}, "permittivity_at_633_nm": {"ε1": 5.7, "ε2": 11}, "dip_in_reflectance": {"wavelength_nm": 620, "reflectance_percent": 39}, "interband_ε2": {"0.5 eV": 14, "0.75 eV": 8.8, "1 eV": 13, "1.25 eV": 21, "1.5 eV": 25, "2 eV": 11, "3 eV": 15, "5 eV": 9.8}, "colour_CIELAB": {"L*": 72, "a*": -3, "b*": -5, "C*": 6}, "sunlight_absorbed_by_an_opaque_piece_percent": 50, "daylight_through_a_10_nm_film_percent": 29, "width_of_hyperbolic_range_eV": 0.0, "absorption_of_a_small_sphere_in_water_um2_per_um3": {"400 to 700 nm": 14, "700 to 1350 nm": 6.1}, "mean_interband_ε2_from_800_to_2500_nm": 16}, "structure": {"cell": {"a": 4.298, "c": 8.64}, "sites": [["La", "1a", 0, 0, 0], ["Y", "1b", 0, 0, 0.5], ["Ga", "2d", "1/3", "2/3", 0.2651], ["Al", "2d", "1/3", "2/3", 0.7388]], "relaxed_in": "r²SCAN", "starting_structure": "a calculated one from the Alexandria database"}, "ground_state": {"method": "r²SCAN", "program": "dft", "energy_above_hull_meV_per_atom": 30, "magnetic_order": "none"}, "notes_on_the_results": {"notes": ["The free electrons' plasma energy is 4.02 eV (4.2 across c and 3.5 along c). The plasmon is given for light polarised across c, where the crystal conducts best. That polarisation's ε₁ first rises through zero at 0.84 eV, but with an ε₂ of 11 that is too damped to count as a plasmon. The lowest zero that is sharp, or has little loss, is the plasmon at 13.29 eV.", "Up to 8 eV, the mean ε₂ of the transitions between bands has local peaks of 26 at 1.4 eV and 17 at 2.8 eV. For light polarised across c, the ε₂ of the transitions between bands is already over 1 at 0.3 eV, the lowest energy that is looked at, so no onset is given. A clear window, in which it stays under 1 just above the plasmon, is looked for only where the plasmon lies under 5 eV.", "At 633 nm, depending on the polarisation, it reflects 38% across c and 41% along c, a contrast of 3 points.", "Between 0.5 and 5 eV, a small sphere of it in water absorbs with its most prominent peak at 1.83 eV, where its cross-section for each volume is 14 μm² per μm³ and ε is −1.0 + 11i for the polarisation that absorbs most. By 5 eV that cross-section has risen further, to 54. The sphere's plasmon needs ε₁ near −3.5 and a small ε₂.", "From 3.37 eV to 3.99 eV, ε₁ is negative for one polarisation and positive for another, and that is the widest of several such stretches. But to count as hyperbolic it has to be larger in size than ε₂ in both, and no such range is 0.05 eV wide. Within that stretch it comes nearest at 3.75 eV, where ε is −3.0 + 12i across c and 3.1 + 12i along c."]}, "run_times": {"this_property": ["r²SCAN single point with independent-particle optics (6 atoms, 500 k-points, 85 bands, k·p interpolation between the k-points): 49 s on 4 vCPUs (AMD EPYC)."]}}